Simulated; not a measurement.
{"formula": "Y2Mg3Au4", "space_group": "P-3m1", "property": "Mössbauer parameters", "of": {"nucleus": "197Au"}, "method": {"name": "r²SCAN", "program": "dft", "known_error": "Those of linear gold(I) were 11 to 38% too small, and those of square-planar gold(III) up to 1.9 mm/s off, most of all where the measured one is near zero."}, "notes": ["Spin–orbit coupling is left out, which can move the gradients at and beside Au. In our tests it moved some heavy elements' by next to nothing, and Bi's in Bi₂Se₃ by over half.", "The line was fitted to shifts from −1.47 to +2.45 mm/s, so one outside that range may be further off."], "values": {"sites": {"Au1": {"isomer_shift_mm_per_s": null, "quadrupole_splitting_mm_per_s": -0.06, "Vzz_1e21_V_per_m2": -0.54, "asymmetry": 0, "Vzz_axis": "along c (towards a neighbouring Au)"}, "Au2": {"isomer_shift_mm_per_s": null, "quadrupole_splitting_mm_per_s": 1.06, "Vzz_1e21_V_per_m2": 9.99, "asymmetry": 0, "Vzz_axis": "along c (towards a neighbouring Y)"}}}, "structure": {"cell": {"a": 4.695, "c": 9.9}, "sites": [["Y", "2d", "1/3", "2/3", 0.2181], ["Mg", "1a", 0, 0, 0], ["Mg", "2d", "1/3", "2/3", 0.5757], ["Au", "2c", 0, 0, 0.3603], ["Au", "2d", "1/3", "2/3", 0.9198]], "relaxed_in": "r²SCAN", "starting_structure": "a calculated one from the Alexandria database"}, "ground_state": {"method": "r²SCAN", "program": "dft", "energy_above_hull_meV_per_atom": 57, "magnetic_order": "none"}, "notes_on_the_results": {"notes": ["The parameters are for atoms at rest. Velocities are for the γ ray of 77.3 keV. The splitting has the sign of eQVzz, for the ground level's tabulated quadrupole moment Q of +547 mb (Stone, IAEA, INDC(NDS)-0833, 2021). A site's number counts its element's sites in the structure's order.", "At Au1 the isomer shift comes out as +5.54 mm/s.", "At Au2 the isomer shift comes out as +5.73 mm/s.", "By Löwdin's projections in the DFT code, Au1's d orbitals hold 9.72 electrons, and dxy + dx²−y² − (dxz + dyz)/2 − dz² is −0.01, with z along the axis of Vzz; Au2's d orbitals hold 9.69 electrons, and dxy + dx²−y² − (dxz + dyz)/2 − dz² is +0.01, with z along the axis of Vzz. These counts move charge from anions to cations, so they compare only between sites with like neighbours, and to about 0.03 electron. A positive imbalance makes Vzz more positive, but uneven p orbitals, which aren't counted, often outweigh it.", "The isomer shift is against a source in Pt, from the density at the nucleus by a straight line that is fitted to the measured shifts of 12 sites. It misses those by nearly a fifth of their range, so the shift isn't given as a value."]}, "run_times": {"this_property": ["r²SCAN single point with electric field gradients (9 atoms, 2,700 k-points): 1.7 min on 4 vCPUs (Intel Xeon).", "r²SCAN single point with electric field gradients on a coarser k-mesh as a check (9 atoms, 1,125 k-points): 93 s on 4 vCPUs (Intel Xeon).", "r²SCAN single point (9 atoms, 540 k-points): 19 s on 4 vCPUs (AMD EPYC).", "Together these used 14 vCPU-minutes."]}}